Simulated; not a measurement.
{"formula": "Rh2MnSn", "space_group": "Fm-3m", "property": "magnetic moments under pressure", "method": {"name": "r²SCAN, from cells of slightly less and more volume with the shape and atoms relaxed, at 0 K", "program": "dft", "known_error": "In our tests of r²SCAN on three strongly magnetic metals, the net moment's fall with pressure was within 12% of the measured one in two of them, but three times too small in YFe₂, and in 29 crystals whose d ln m/d ln V was 1 or more, another meta-GGA found no magnetic order in half, and typically differed by a factor of two in the rest."}, "notes": ["The values leave out spin–orbit coupling.", "The remaining notes are on the crystal's structure and ground state.", "r²SCAN can give a metal moments that are too large, or that the real one lacks, and can choose the wrong order."], "structure": {"cell": {"a": 6.253}, "sites": [["Rh", "8c", 0.25, 0.25, 0.25], ["Mn", "4a", 0, 0, 0], ["Sn", "4b", 0.5, 0.5, 0.5]], "relaxed_in": "r²SCAN", "starting_structure": "a calculated one from the Alexandria database"}, "values": {"log_moment_slope_with_log_volume": 0.24, "hydrostatic_bulk_modulus_GPa": 186}, "ground_state": {"method": "r²SCAN", "program": "dft", "energy_above_hull_meV_per_atom": 0, "magnetic_order": "ferromagnetic"}, "notes_on_the_results": {"notes": ["With 2% less and more volume (steps of 0.02 in ln V), and the shape and atoms relaxed, in the same magnetic order, the pressure changes by +3.90 and −3.53 GPa, which is a bulk modulus of 186 GPa.", "The integral of the spin density's size, which is 1.34 μB per atom, changes by −0.51% when squeezed and by +0.46% when stretched, so d ln m/d ln V is 0.24. The net moment changes by −0.015 and +0.012 μB per formula unit.", "The remaining notes are on the crystal's structure and ground state.", "The crystal's relaxation began in space group I4/mmm with 4 atoms in the primitive cell, and ended within 0.03 Å of the higher symmetry of space group Fm-3m."]}, "run_times": {"this_property": ["r²SCAN relaxation in a fixed cell, 3 runs (4 atoms, 15×15×15 k-mesh, spin-polarised, 1 step): 5 to 9 s each on 16 vCPUs, summing to 20 s."]}}